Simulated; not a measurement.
{"formula": "Dy", "space_group": "P6_3/mmc", "property": "the elastic constants, and the bulk, shear and Young's moduli", "method": {"name": "small strains, starting from the crystal as relaxed in revPBE+D3", "program": "our DFT code", "run_in": "revPBE+D3", "as_run": ["Our DFT code strained the relaxed crystal, in revPBE+D3."], "in_general": "The cell is strained slightly along each independent direction, its atoms are relaxed, and the elastic constants are read from the stresses, in the ground state's own method and magnetic order. The moduli are Hill's means for a dense polycrystal at 0 K. They say how a perfect crystal gives at first, and nothing of when it yields or breaks. Our DFT code, VASP or ABINIT gives the forces and stresses, and our own scripts fit the constants to them. Outside our DFT code they also relax the atoms, and they correct VASP's stress for its cutoff.", "caveats": ["Our PAW files hold the 4f electrons of Dy in the core, as those of a trivalent ion, so its 4f moments and levels are left out unless a method treats that shell by name."]}, "notes": ["Our DFT code strained the relaxed crystal, in revPBE+D3."], "values": {"bulk_modulus_in_GPa": 41, "shear_modulus_in_GPa": 27, "Young's_modulus_in_GPa": 66}, "structure": {"cell": {"a": 3.543, "c": 5.538}, "sites": [["Dy", "2c", "1/3", "2/3", 0.25]], "relaxed_in": "revPBE+D3", "starting_structure": "a measured one from the Crystallography Open Database"}, "notes_on_the_results": {"notes": ["Elastic constants in GPa (atoms relaxed under strains of about 2%, x along a and y in the plane of a and b): C₁₁ = 73.2, C₁₂ = 19.5, C₁₃ = 23.7, C₃₃ = 89.8, C₄₄ = 25.6.", "A polycrystal, by Hill's mean: bulk modulus 40.8 GPa, shear modulus 26.8 GPa, Young's modulus 66.0 GPa, Poisson's ratio 0.23."]}, "run_times": {"this_calculation": ["Our DFT code, revPBE+D3 relaxation in a fixed cell for the elastic constants, 2 runs (2 atoms, 7,935 k-points, 1 step): 3 s each on 4 vCPUs (AMD EPYC).", "Our DFT code, revPBE+D3 relaxation in a fixed cell for the elastic constants, 2 runs (2 atoms, 7,935 k-points, 3 steps): 11 to 22 s each on 16 vCPUs.", "Together these used 9.2 vCPU-minutes."]}}